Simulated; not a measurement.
{"fragment": "H", "formula": "H", "covered_by": "Me-amd*, 4 in the cell, or 2.5 a nm²", "abbreviations": {"Me-amd": "N,N'-dimethylacetamidinate, C4H9N2"}, "face": "RuAl(100)", "about": "Part of a network of reactions for the thermal atomic layer deposition of RuAl on itself. The slab was cut from the crystal at rev-vdW-DF2's lattice (a = 2.993 Å), and is 8.8 Å thick, with its lowest 57% of atoms held and Al outermost. In rev-vdW-DF2 it had the lowest surface energy of 8 endings of 5 low-index faces that aren't polar, each in its smallest cell, at chemical potentials midway between those of the film's equilibria with its two neighbouring solids. In rev-vdW-DF2's tests of this slab with Cl, CO and an adatom, a finer k-mesh than the energies' moved an energy of adsorption by up to 0.02 eV (0.9%), a wider cell (where the site was the same) by 0.02 eV (0.9%), and more held layers by 0.02 eV (1.2%), where the percentages are of those energies' mean size.", "method": "Plane-wave PAW DFT in our DFT code. rev-vdW-DF2 made the structures and vibrations, from starts that learned potentials proposed, and r²SCAN+rVV10, optB88-vdW and RPBE are single points on those structures. optB88-vdW is close kin to rev-vdW-DF2, so their agreement shows little. RPBE has no dispersion, so it binds large fragments too weakly, to the slab and to each other. A star marks what is adsorbed. Energies are electronic, with no zero-point energy unless they say so. PET-MAD ran with D3 dispersion. The slab is Al72Ru54, with its lowest 72 atoms held, in a cell of 1.61 nm² by 27.5 Å, with a dipole correction. Its k-mesh is 2×2 shifted for structures and 3×3 for energies, which are extrapolated from a Gaussian smearing of 0.2 eV. Each energy had a search for lower electronic states. rev-vdW-DF2's also tested for a magnet, and the other methods have spin only where it found one. In a bond or a structure the slab's atoms are marked (s) and the layer's (l), and z is from the slab's highest atom under the layer alone. Atoms count as bonded within 1.22 times the sum of their covalent radii plus 0.1 Å, and hollows of different stacking aren't told apart. Wavenumbers are with the slab held still, so by the reduced mass the stretch of a bond to one of its atoms is too low, by up to about half where that atom is much the lighter. The layer is held still too, so the stretch of a heavy atom's bond to one of its light atoms can be several times too low. The layer's copies are spectators, and whatever the equation names is added to them. Every structure has that same count, which stay whole on the slab but are arranged anew, and its energy is taken against the layer alone, as its own search arranged it, which needn't be the lowest way. What is added can squeeze the spectators into the rest of a small cell, which can cost more than on a wide face at this coverage. Only a metal atom that is added, bare or in a complex, may bond to spectators, and not if one of its ligands is their like. Any other bond to one counts as another species, and so as another step. Whether such a layer would form, or last at a process's temperature, isn't tested here.", "the_layer_alone_in_rev-vdW-DF2": {"copies_by_their_bonds": {"N to 1 Al (×2)": 4}}, "known_errors": ["Against 9 binding energies of H, O and small molecules on Ru, Rh and Ir, derived from measurements, the mean absolute error was 0.33 eV (29% of the mean size) in rev-vdW-DF2, 0.49 (43%) in r²SCAN+rVV10, 0.33 (29%) in optB88-vdW and 0.29 (25%) in RPBE. In rev-vdW-DF2, all of them were too strong. RPBE's error is mostly that of NH₃ and two alkanes, which it binds too weakly or not at all. In rev-vdW-DF2, 7 differences between them of over 0.2 eV (0.61 on average) were 25% off, and 100% had the right sign. So rev-vdW-DF2 missed our pass mark (0.2 eV and 25%, with differences under 50% off and 85% right in sign). Trends between faces are barely tested. No measured case had a halogen, a precursor or a large ligand, or was on Mo or a compound.", "That check is of clean faces. Among spectators only two values were checked, water's binding among O on Ru and CO's barrier to burning among O on Rh (with 0.44 of a layer, against the measured 0.5), and the mean absolute error was 0.18 eV (20% of the mean size) in rev-vdW-DF2, 0.33 (37%) in r²SCAN+rVV10, 0.18 (21%) in optB88-vdW and 0.27 (30%) in RPBE. These are too few for a pass.", "A lower arrangement may exist. A fragment that is no step's reactant has seldom had such a start.", "Of 161 random states and tops on covered faces, a search twice as long from another seed found one lower by over 0.1 eV for 29 (18%), by 1.12 eV at most, and only a higher one for 25. It found one for 1 of the 2 that had none.", "In 14 random cases with no spin in the narrower cells, VASP's r²SCAN+rVV10 gave the saddles' heights over their two ends within 0.008 eV of this program's on average (1.0% of their mean size), and 0.04 eV at worst."], "search": "The learned potential PET-MAD relaxed 68 starts, and then 32 changes to the lowest. Some were set aside, as a spectator broke up (4 starts); it bonded to a spectator (2 starts). Another learned potential relaxed the lowest again. DFT relaxed 4 of the proposed structures.", "reaction": "0.5 H2(g) → H*", "its_energy_eV": {"covered": {"rev-vdW-DF2": -0.39, "r²SCAN+rVV10": -0.33, "optB88-vdW": -0.45, "RPBE": -0.23, "range": "0.22 eV, 63% of their mean size (0.12 eV without RPBE)", "signs": "agree"}, "clean": {"rev-vdW-DF2": -0.19, "r²SCAN+rVV10": -0.1, "optB88-vdW": -0.25, "RPBE": -0.16}}, "rise_from_the_clean_face_eV": {"rev-vdW-DF2": -0.2, "r²SCAN+rVV10": -0.23, "optB88-vdW": -0.2, "RPBE": -0.07, "range": "0.16 eV, 91% of their mean size (0.03 eV without RPBE)", "signs": "agree"}, "in_rev-vdW-DF2": {"bonded": "H to 1 Al", "bonded_on_the_clean_face": "H to 1 Al", "bonds_to_the_slab_Å": {"H1–Al(s)": [1.65]}, "bader_charge_e": -0.76, "work_function_eV": {"the_layer_alone": 2.05, "with_it": 2.23}, "wavenumbers_cm-1": "521 592 1560", "to_the_nearest_spectators_Å": ["H1–H(l) 2.43", "H1–H(l) 2.63", "H1–H(l) 2.71"], "structure_Å": "H1 0.00 0.00 1.75; Al(s) -0.06 0.02 0.10; H(l) -2.11 0.40 2.89; H(l) 2.36 -0.07 2.90; H(l) -0.19 -2.43 2.92"}, "notes": ["Some of the clean face's values are from a cell of another width."], "run_times": ["a search for a fragment's layers with the learned potential PET-MAD (246 atoms): 6,100 s on 16 vCPUs (AMD EPYC).", "anneals by molecular dynamics, and relaxations with a learned potential, and not DFT (186 atoms): 142 s on one shared H100.", "relaxations with a learned potential, and not DFT, 2 runs (186 to 187 atoms): 2 s each on one shared H100.", "rev-vdW-DF2 relaxation of a slab in our DFT code, 9 runs (186 to 187 atoms): 168 to 717 s each on 16 vCPUs (AMD EPYC, Intel Xeon).", "rev-vdW-DF2 single point on a slab in our DFT code, with a search for lower electronic states, 4 runs (186 to 187 atoms): 67 to 484 s each on 16 vCPUs (AMD EPYC).", "a search for a fragment's poses with the learned potential PET-MAD (127 atoms): 40 s on 16 vCPUs (AMD EPYC).", "a search for a fragment's poses among spectators with the learned potential PET-MAD (187 atoms): 962 s on 16 vCPUs (Intel Xeon).", "r²SCAN+rVV10 single point on a slab in our DFT code, with a search for lower electronic states, 2 runs (186 to 187 atoms): 220 to 290 s each on 16 vCPUs (AMD EPYC).", "optB88-vdW single point on a slab in our DFT code, with a search for lower electronic states, 2 runs (186 to 187 atoms): 85 to 398 s each on 16 vCPUs (AMD EPYC, Intel Xeon).", "RPBE single point on a slab in our DFT code, with a search for lower electronic states, 2 runs (186 to 187 atoms): 60 to 143 s each on 16 vCPUs (AMD EPYC, Intel Xeon).", "rev-vdW-DF2 force constants of an adsorbate by finite differences in our DFT code (187 atoms): 192 s on 16 vCPUs (AMD EPYC)."]}